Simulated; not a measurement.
{"formula": "Tl2NdTbSe4", "space_group": "P2/m", "property": "Bader charges", "method": {"name": "r²SCAN+rVV10, with Bader's analysis of the density", "program": "our DFT code", "known_error": "In our tests on ten compounds of lanthanides with 4f in the core, our DFT code's charge on the lanthanide was 0.03 to 0.08 e higher than VASP's, and no other element's differed by more."}, "notes": ["A Bader charge is not an oxidation state: in a salt it's usually smaller, and in an alloy it also counts how the atoms share the space.", "Our own script averages the atoms' charges, and gives any maximum of the density on a bond between two like atoms of a non-metal or metalloid to those atoms.", "The values leave out spin–orbit coupling.", "The remaining notes are on the crystal's structure and ground state.", "Nd and Tb are calculated as trivalent, with their 4f electrons held in the core, so those moments and levels are left out. Their PAW files are pslibrary's, regenerated with an added f projector that was set by agreement with VASP.", "The gap in r²SCAN+rVV10 is typically 20 to 30% too narrow, by our tests.", "The ground state's values with spin–orbit coupling are our DFT code's without it, plus the changes that VASP finds in r²SCAN, since our DFT code can't add it with our PAW files that hold 4f electrons in the core."], "values": {"mean_charges_e": {"Tl": 0.57, "Nd": 1.86, "Tb": 1.87, "Se": -1.22}, "mean_basin_volumes_Å3": {"Tl": 30.9, "Nd": 19.9, "Tb": 17.2, "Se": 34.3}}, "structure": {"cell": {"a": 7.299, "b": 4.212, "c": 8.054, "beta": 107.56}, "sites": [["Tl", "1a", 0, 0, 0], ["Tl", "1e", 0.5, 0.5, 0], ["Nd", "1f", 0, 0.5, 0.5], ["Tb", "1g", 0.5, 0, 0.5], ["Se", "2m", 0.2441, 0, 0.7118], ["Se", "2n", 0.2705, 0.5, 0.2915]], "relaxed_in": "r²SCAN+rVV10", "starting_structure": "a calculated one from the Alexandria database"}, "ground_state": {"method": "r²SCAN+rVV10", "program": "our DFT code", "energy_above_hull_meV_per_atom": 3, "magnetic_order_without_4f_moments": "none"}, "run_times": {"this_property": ["Our DFT code, r²SCAN+rVV10 single point with Bader charges (8 atoms, 168 k-points): 46 s on 4 vCPUs (Intel Xeon)."]}}